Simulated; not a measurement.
{"formula": "InSb", "space_group": "F-43m", "property": "the gap in a hybrid made for molecules, with unscreened exchange at long range", "method": {"name": "a long-range corrected hybrid, starting from the crystal as relaxed in r²SCAN+rVV10", "program": "dft", "settings": {"hybrid": "LC-wPBE"}, "run_in": "LC-ωPBE", "as_run": ["The DFT code calculated the crystal as relaxed in r²SCAN+rVV10, with no atom moved, in LC-ωPBE, which has no exact exchange at short range and 100% at long range, on PBE."], "in_general": "CAM-B3LYP (Yanai et al., 2004) and LC-ωPBE (Vydrov and Scuseria, 2006) lack a crystal's screening. Spin–orbit coupling and zero-point motion are left out. Allowing for those, in our tests CAM-B3LYP's gaps were 1 to 3 eV too wide in semiconductors and main-group oxides, and LC-ωPBE's 4 to 5, reaching 5 and 7 with partly filled d shells. CAM-B3LYP was within about 1 eV in alkali halides and alkaline-earth fluorides. The DFT code gives the levels and the moments. Our own scripts find the band edges, taking levels between the k-mesh's points from a like hybrid of shorter range."}, "notes": ["The DFT code calculated the crystal as relaxed in r²SCAN+rVV10, with no atom moved, in LC-ωPBE, which has no exact exchange at short range and 100% at long range, on PBE."], "values": {"band_gap_by_LC-ωPBE_in_eV": 4.41}, "structure": {"cell": {"a": 6.522}, "sites": [["In", "4a", 0, 0, 0], ["Sb", "4c", 0.25, 0.25, 0.25]], "relaxed_in": "r²SCAN+rVV10", "starting_structure": "a measured one from the Crystallography Open Database"}, "notes_on_the_results": {"notes": ["Band gap (LC-ωPBE): 4.41 eV, direct, at Γ. r²SCAN+rVV10's own gap is 0.11 eV, and direct."]}, "run_times": {"this_calculation": ["LC-ωPBE single point (2 atoms, 6×6×6 k-mesh): 8 s on 16 vCPUs (Intel Xeon)."]}}